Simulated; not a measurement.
{"series": "Wet etching by HCl, with 3 further water molecules: Si–NHSiH₃, with NH₂ or OH on the centre", "what_changes": "the number of OH groups on the centre", "about": "These values are gathered from the members' own records, and the series may have further members that aren't given here. A pair of members is compared in the methods that have both. The methods disagree on it if two put it in opposite orders, each by more than any stated margin, and it's otherwise too close to tell if one is within that margin. Signs are counted likewise. A percentage is null where the mean size is within the margin. Agreement between methods doesn't show that they're right.", "quantities": [{"quantity": "the free energy of the whole reaction with the neutral reagent, between separate molecules with no explicit water at 25 °C, in kJ/mol", "methods_and_checks": ["Each cluster is a free molecule, whose name gives the bond that breaks after a dash, or as atoms 1 and 2 of its SMILES, and one step's rate isn't a film's etch rate. The functionals' values are def2-TZVPD single points by PySCF 2.15.1, in SMD water unless another continuum is named, on B3LYP-D4's structures, which a learned potential proposed, and with B3LYP-D4's vibrations. Any CCSD(T) is Psi4 1.11's DLPNO, with MP2's correction to the basis limit and ωB97M-V's solvation. The separate reactants are the cluster alone, and the etchant with its waters, each at 1 mol/L but for water, which is pure.", "Against eight measured equilibria, ωB97M-V's net reactions are 28 kJ/mol (109%) too favourable for the four in which HF replaces a borate's OH, and 6 (47%) off on average for the rest."], "members": [{"member": "Si(NH₂)₃–NHSiH₃", "ωB97M-V": -45.1, "PBE0-D3(BJ)": -47.6, "r²SCAN-D4": -47.2, "LC-ωPBE-D3(BJ)": -43.2, "CCSD(T)": -42.3, "ωB97M-V in C-PCM": -42.7}, {"member": "Si(NH₂)₂(OH)–NHSiH₃", "ωB97M-V": -40.3, "PBE0-D3(BJ)": -43.1, "r²SCAN-D4": -43.0, "LC-ωPBE-D3(BJ)": -38.7, "CCSD(T)": -38.0, "ωB97M-V in C-PCM": -37.7}, {"member": "Si(OH)₃–NHSiH₃", "ωB97M-V": -27.7, "PBE0-D3(BJ)": -30.5, "r²SCAN-D4": -31.1, "LC-ωPBE-D3(BJ)": -25.6, "CCSD(T)": -26.1, "ωB97M-V in C-PCM": -26.3}], "agreement": {"margin": 4.0, "all methods": {"on_each_member's_sign": {"agree": 3, "disagree": 0}, "on_each_pair's_order": {"agree": 3, "disagree": 0}}, "PBE0-D3(BJ) against ωB97M-V": {"on_each_member's_sign": {"agree": 3, "disagree": 0}, "on_each_pair's_order": {"agree": 3, "disagree": 0}, "mean_difference": -2.7, "mean_absolute_difference_as_percent_of_the_mean_size": 7.2, "mean_absolute_difference_in_changes_between_members_as_percent_of_their_mean_size": 1.7}, "r²SCAN-D4 against ωB97M-V": {"on_each_member's_sign": {"agree": 3, "disagree": 0}, "on_each_pair's_order": {"agree": 3, "disagree": 0}, "mean_difference": -2.73, "mean_absolute_difference_as_percent_of_the_mean_size": 7.3, "mean_absolute_difference_in_changes_between_members_as_percent_of_their_mean_size": 7.5}, "LC-ωPBE-D3(BJ) against ωB97M-V": {"on_each_member's_sign": {"agree": 3, "disagree": 0}, "on_each_pair's_order": {"agree": 3, "disagree": 0}, "mean_difference": 1.87, "mean_absolute_difference_as_percent_of_the_mean_size": 5.0, "mean_absolute_difference_in_changes_between_members_as_percent_of_their_mean_size": 2.9}, "CCSD(T) against ωB97M-V": {"on_each_member's_sign": {"agree": 3, "disagree": 0}, "on_each_pair's_order": {"agree": 3, "disagree": 0}, "mean_difference": 2.23, "mean_absolute_difference_as_percent_of_the_mean_size": 5.9, "mean_absolute_difference_in_changes_between_members_as_percent_of_their_mean_size": 6.9}, "ωB97M-V in C-PCM against ωB97M-V": {"on_each_member's_sign": {"agree": 3, "disagree": 0}, "on_each_pair's_order": {"agree": 3, "disagree": 0}, "mean_difference": 2.13, "mean_absolute_difference_as_percent_of_the_mean_size": 5.7, "mean_absolute_difference_in_changes_between_members_as_percent_of_their_mean_size": 6.9}}}, {"quantity": "the free-energy barrier at 25 °C, in kJ/mol, as the largest rise from the separate reactants, their complex or an intermediate", "methods_and_checks": ["Each cluster is a free molecule, whose name gives the bond that breaks after a dash, or as atoms 1 and 2 of its SMILES, and one step's rate isn't a film's etch rate. The functionals' values are def2-TZVPD single points by PySCF 2.15.1, in SMD water unless another continuum is named, on B3LYP-D4's structures, which a learned potential proposed, and with B3LYP-D4's vibrations. Any CCSD(T) is Psi4 1.11's DLPNO, with MP2's correction to the basis limit and ωB97M-V's solvation. The separate reactants are the cluster alone, and the etchant with its waters, each at 1 mol/L but for water, which is pure. Every method's barrier is along the path whose top is the lowest found by ωB97M-V, though it may start from a minimum beside that path, and every method's highest free energy is on that same path, which needn't be the lowest by the other methods. These calculations missed their check against measurements. ωB97M-V's barriers are 13 kJ/mol (17%) off on average for molecules in water, and order 49 of 53 clearly different pairs rightly, but its differences are about as far off as the measured ones are large. Against films' etch rates it's 27 kJ/mol (30%) off for Si, Ge and their compounds, and 44 (54%) too low for metals' oxides. It orders only 24 of 35 clear pairs of films rightly, and wrongly makes nitride faster than silica in dilute HF, and Ge slower than Si in H₂O₂.", "The etchant's parts start together, and the cost of bringing them together from a dilute bath is left out."]}, {"quantity": "the path's highest free energy above the separate reactants at 25 °C, in kJ/mol", "methods_and_checks": ["Each cluster is a free molecule, whose name gives the bond that breaks after a dash, or as atoms 1 and 2 of its SMILES, and one step's rate isn't a film's etch rate. The functionals' values are def2-TZVPD single points by PySCF 2.15.1, in SMD water unless another continuum is named, on B3LYP-D4's structures, which a learned potential proposed, and with B3LYP-D4's vibrations. Any CCSD(T) is Psi4 1.11's DLPNO, with MP2's correction to the basis limit and ωB97M-V's solvation. The separate reactants are the cluster alone, and the etchant with its waters, each at 1 mol/L but for water, which is pure. Every method's barrier is along the path whose top is the lowest found by ωB97M-V, though it may start from a minimum beside that path, and every method's highest free energy is on that same path, which needn't be the lowest by the other methods. These calculations missed their check against measurements. ωB97M-V's barriers are 13 kJ/mol (17%) off on average for molecules in water, and order 49 of 53 clearly different pairs rightly, but its differences are about as far off as the measured ones are large. Against films' etch rates it's 27 kJ/mol (30%) off for Si, Ge and their compounds, and 44 (54%) too low for metals' oxides. It orders only 24 of 35 clear pairs of films rightly, and wrongly makes nitride faster than silica in dilute HF, and Ge slower than Si in H₂O₂.", "The etchant's parts start together, and the cost of bringing them together from a dilute bath is left out."], "members": [{"member": "Si(NH₂)₂(OH)–NHSiH₃", "ωB97M-V": 27.6, "PBE0-D3(BJ)": 24.9, "r²SCAN-D4": 23.9, "LC-ωPBE-D3(BJ)": 20.2, "CCSD(T)": 30.9, "ωB97M-V in C-PCM": 27.4}, {"member": "Si(OH)₃–NHSiH₃", "ωB97M-V": 40.9, "LC-ωPBE-D3(BJ)": 45.0, "CCSD(T)": 39.9}]}]}